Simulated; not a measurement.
{"formula": "Na3RhO4", "space_group": "P2/c", "property": "band gap", "method": {"name": "HSE06, without phonons or spin–orbit coupling", "program": "dft", "known_error": "In our one test on a magnet of a 4d or 5d metal HSE06's gap was about 2 eV wider than the measured one, and in 44 magnetic insulators of 3d metals it missed by 0.7 eV on average."}, "notes": ["Whether the gap is direct is judged in the zone of the magnetic cell, which is twice as large as the crystal's primitive cell and folds its bands.", "An atomic sphere holds only a third to three quarters of a 4d or 5d ion's spin.", "The remaining notes are on the crystal's structure and ground state.", "Without a U, r²SCAN can turn an insulating oxide or halide with moments into a metal.", "r²SCAN can give a metal moments that are too large, or that the real one lacks, and can choose the wrong order."], "caution": "Some of these results are doubtful; see the notes after them.", "structure": {"cell": {"a": 5.653, "b": 6.425, "c": 5.38, "beta": 109.76}, "sites": [["Na", "2e", 0, 0.1189, 0.25], ["Na", "2e", 0, 0.619, 0.25], ["Na", "2f", 0.5, 0.3809, 0.25], ["Rh", "2f", 0.5, 0.8729, 0.25], ["O", "4g", 0.2765, 0.3324, 0.5381], ["O", "4g", 0.3045, 0.1007, 0.9971]], "relaxed_in": "r²SCAN", "starting_structure": "a calculated one from the Alexandria database"}, "values": {"band_gap_eV": 0.9, "gap_type": "indirect, but nearly direct", "least_direct_gap_eV": 0.92, "sizes_of_the_largest_moments_within_atomic_spheres_μB": {"Rh": 0.93, "O": 0.23}}, "ground_state": {"method": "r²SCAN", "program": "dft", "energy_above_hull_meV_per_atom": 18, "band_gap_eV": 0.0, "magnetic_order": "antiferromagnetic", "kind_of_order_is_decided_in_this_method": false}, "notes_on_the_results": {"notes": ["HSE06 can hold up moments and open a false gap in a compound of a 4d or 5d metal that is really a metal, as many ruthenates and molybdates are.", "The structure was relaxed as a metal's, since r²SCAN leaves it no gap.", "The remaining notes are on the crystal's structure and ground state.", "The crystal lies 18 meV per atom above another structure of this formula, one from our own calculations in space group C2/m.", "The magnetic order is undecided, since the lowest states are too close to rank with confidence.", "The ground state leaves out spin–orbit coupling, which is strong on Rh, and can change or remove the moments, and with them the order and any gap."]}, "run_times": {"this_property": ["HSE06 single point with band energies, 5 runs (32 atoms, 60 k-points, spin-polarised): from 78 s (bands at 10 k-points) to 2.5 min (bands at 11 k-points) on 32 vCPUs, summing to 9.5 min.", "PBEsol+U single point, 5 runs (32 atoms, 8 k-points, spin-polarised): 10 to 15 s each on 4 vCPUs (Intel Xeon), summing to 65 s.", "PBEsol+U search for the lowest filling of the orbitals (32 atoms, 8 k-points, spin-polarised, light settings): 89 s on 4 vCPUs (Intel Xeon).", "Together these used 5.2 vCPU-hours."]}}